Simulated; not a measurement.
{"material": "amorphous SiO₂/largely crystalline HfO₂ with an oxide layer of 50% Ba and 50% Sc", "family": "dipole layers between amorphous silica and largely crystalline hafnia", "design": {"dopant": "Sc", "codopant": "Ba", "share": 50}, "added_cations_1e14_per_cm2": {"Ba": 3.63, "Sc": 3.63}, "method": "Learned potentials made this structure. NEP89 quenched the two films, and PET-MAD relaxed them, and then, with every mass set to 25 u, melted the middle of the stack at 5000 K, held it at 3200 K for 4.5 ps, cooled it to 1400 K in 9 ps and then to 100 K, and relaxed it. r²SCAN at 500 eV (PAW, Γ point, dipole correction) then relaxed it for up to 12 steps, towards 0.12 eV/Å. Atoms tagged 0 stayed where the potentials put them, and those tagged 2 moved as one body. The undoped stacks' and crystalline oxides' values were calculated beforehand in the DFT code, with the same PAW files. A threshold shift is the vacuum step of a blank, which is the same stack with a layer of HfO₂, less this stack's.", "check_against_measurements": "This method missed its check: for six elements, differences between mean shifts were 0.32 V off, where 0.25 was allowed and predicting no change gives 0.44. That supports a large change's direction, and not its size. The other quantities are unchecked. No measured shift was compared for Ba. Measured with Sc alone, in other stacks: −0.05 V for a whole film of its oxide, with fixed charge taken out (Adachi et al., ECS Transactions 11(4), 157, 2007).", "limits": "There is no silicon channel, gate metal or fixed charge, and the layer was put at the interface by hand. The potentials have no explicit long-range electrostatics. PET-MAD's energies favour large dipoles more than r²SCAN's do, so it probably exaggerates differences between layers. The slab's free faces can set its gap. The melt's height is fixed by an assumed volume for each oxide, which the added thickness mostly repeats.", "note": "This is one small glass. Its step scatters from glass to glass by 0.6 to 1.2 V, depending on the layer, so only the mean of many is a prediction. A state's shares are as the DFT code divides it among the atoms, and another division would give other shares.", "zero_of_the_shifts": "The blank only adds HfO₂ to HfO₂, which should shift nothing, yet its vacuum step lies 0.26 ± 0.05 V from that of the stack with no layer, for an unknown cause. So the zero of these shifts is unsure by about that much, and those from the blank were mostly more negative than the measured ones.", "threshold_shift_of_all_cells_V": {"mean": -0.88, "standard_error": 0.081, "cells": 128, "mean_from_the_stack_with_no_layer": -0.615}, "r2SCAN": {"vacuum_step_hafnia_less_silica_eV": 0.925, "slab_gap_eV": 3.322, "highest_filled_state_shares": {"O": 0.95, "Si": 0.0, "Hf": 0.04, "Ba": 0.0, "Sc": 0.0}, "lowest_empty_state_shares": {"O": 0.7, "Si": 0.27, "Hf": 0.0, "Ba": 0.02, "Sc": 0.01}, "threshold_shift_V": -2.51, "largest_force_left_eV_per_angstrom": 0.116, "dopants": {"Ba": {"effective_coordination_number": 5.49, "oxygen_bond_angstrom": 2.714, "share_of_its_oxygens_on_Si": 0.44, "share_of_its_oxygens_on_Hf": 0.44}, "Sc": {"effective_coordination_number": 4.5, "oxygen_bond_angstrom": 2.046, "share_of_its_oxygens_on_Si": 0.14, "share_of_its_oxygens_on_Hf": 0.64}}, "Si_O_Si_bridges": 46, "oxygens_on_one_Si": 4, "O_O_bonds": 0}, "structure_from_the_learned_potentials": {"cell_angstrom": [10.5, 10.5, 29.0], "elements": "O O Si O O O O Si O O O Si O O O Si O Si Si O O O O O O O Si O Si Si O O O Si O O Si O Si O Si O O O O Si O O Si O Si O O O O Si O O Si O O Si Si O O Si Si O Si Si O O O Hf O Hf O Hf Hf Hf Hf Hf O O O O O Hf O O O O O O O Hf O Hf O Hf O Hf O O Hf O Hf O Hf O O O Hf O O O O Hf O O O O O Hf O Hf Hf O O O Hf O Hf O O O O Hf O Hf O O O O Ba O Sc O O O Sc O Sc O Sc O Ba Ba O Ba O O", "tags": "011101100111100111110100110110010101000001100110000011000111101100001101111222121222221211121211222122211122121111222122121211211211111122222121111111111111111111", "positions_angstrom": [[8.967, 6.445, 8.177], [8.294, 10.441, 10.47], [1.62, 2.242, 13.939], [4.9, 6.715, 9.796], [9.405, 0.626, 8.063], [8.341, 6.245, 12.311], [9.328, 4.864, 10.354], [9.169, 3.607, 6.308], [5.308, 5.463, 5.35], [5.698, 2.49, 13.508], [9.793, 9.829, 12.572], [7.307, 7.359, 11.784], [3.396, 7.734, 11.668], [7.286, 8.563, 7.941], [1.901, 3.538, 7.59], [0.568, 0.167, 11.972], [7.438, 8.833, 12.456], [2.06, 4.383, 8.949], [9.577, 10.353, 9.465], [2.77, 9.453, 9.659], [4.008, 9.13, 7.43], [3.68, 4.628, 9.031], [6.119, 5.39, 7.782], [0.86, 5.498, 8.851], [4.385, 10.298, 11.438], [0.638, 1.531, 12.8], [3.455, 10.267, 8.426], [7.516, 3.623, 11.877], [3.128, 9.294, 11.225], [6.698, 5.622, 6.23], [3.082, 10.198, 5.268], [0.316, 0.406, 10.372], [2.336, 0.606, 7.602], [8.265, 10.18, 12.077], [7.866, 4.524, 5.883], [0.768, 3.036, 15.096], [9.377, 0.523, 6.437], [7.292, 7.122, 5.875], [1.704, 3.716, 5.988], [3.676, 7.601, 5.135], [1.979, 0.696, 6.007], [1.85, 9.68, 12.139], [5.819, 6.81, 12.188], [3.804, 6.419, 7.314], [4.608, 0.813, 8.948], [3.012, 3.645, 11.57], [6.235, 1.628, 10.942], [8.884, 2.026, 5.984], [8.414, 7.812, 8.852], [9.402, 3.874, 7.894], [4.685, 5.792, 8.506], [0.396, 0.261, 5.859], [1.81, 3.829, 10.468], [2.333, 3.489, 13.032], [2.661, 4.949, 5.425], [9.754, 5.168, 8.798], [0.123, 4.007, 5.626], [9.739, 4.292, 13.05], [6.756, 2.255, 12.385], [3.786, 5.114, 11.725], [7.603, 7.487, 10.21], [7.172, 8.71, 6.307], [8.725, 4.683, 11.876], [3.784, 2.348, 11.052], [8.358, 9.813, 5.938], [4.127, 9.036, 5.814], [3.829, 6.07, 5.732], [2.122, 2.226, 5.431], [4.473, 6.542, 11.345], [4.768, 1.154, 10.568], [5.762, 9.239, 5.641], [9.708, 8.759, 9.124], [9.236, 4.438, 18.246], [7.492, 3.196, 18.171], [9.424, 1.891, 18.103], [3.92, 9.463, 22.331], [0.418, 5.582, 23.811], [2.167, 1.627, 23.434], [4.005, 8.542, 18.415], [7.415, 4.219, 22.341], [5.734, 5.883, 19.689], [2.168, 6.879, 23.439], [9.158, 5.63, 21.859], [7.42, 8.027, 23.865], [9.156, 0.379, 21.848], [0.418, 8.025, 23.861], [3.964, 1.762, 19.913], [0.417, 4.216, 22.336], [7.423, 9.768, 20.164], [3.916, 7.009, 19.854], [7.459, 1.788, 19.724], [5.67, 8.349, 22.05], [2.177, 7.255, 17.991], [2.167, 5.628, 21.855], [0.447, 7.006, 19.911], [0.43, 8.52, 18.523], [7.415, 2.774, 23.863], [7.417, 9.465, 22.331], [9.164, 3.103, 22.047], [9.127, 5.836, 19.733], [9.167, 8.349, 22.047], [0.416, 9.464, 22.332], [7.412, 0.332, 23.805], [0.428, 4.494, 20.251], [7.384, 8.523, 18.362], [0.414, 9.732, 20.21], [9.163, 1.629, 23.433], [5.666, 3.103, 22.049], [2.222, 0.646, 19.747], [5.669, 5.631, 21.857], [2.131, 2.104, 18.228], [1.886, 4.623, 18.102], [0.416, 3.153, 18.727], [5.607, 2.023, 17.996], [3.919, 0.329, 23.804], [2.169, 3.1, 22.044], [0.418, 2.772, 23.856], [9.178, 0.621, 19.768], [5.665, 0.38, 21.845], [3.918, 8.024, 23.861], [0.441, 1.753, 20.157], [2.168, 8.35, 22.047], [7.437, 4.505, 20.162], [5.669, 6.878, 23.444], [9.222, 9.755, 18.289], [3.969, 3.235, 18.375], [5.665, 1.625, 23.434], [5.698, 7.255, 18.078], [3.873, 4.491, 20.053], [0.409, 0.332, 23.804], [5.701, 0.68, 19.695], [7.912, 2.994, 16.204], [2.18, 5.912, 19.696], [7.437, 7.038, 19.887], [2.604, 1.161, 14.495], [5.7, 9.819, 18.203], [7.414, 5.582, 23.821], [9.166, 6.88, 23.443], [3.914, 2.772, 23.863], [3.918, 4.216, 22.338], [2.165, 0.377, 21.851], [0.137, 5.646, 15.59], [3.917, 5.582, 23.813], [2.726, 6.149, 15.025], [5.475, 5.804, 15.748], [5.806, 4.554, 18.139], [1.971, 4.559, 16.04], [3.746, 3.672, 16.388], [0.321, 8.541, 16.294], [3.884, 8.636, 16.365], [2.206, 7.793, 16.049], [7.788, 8.629, 16.351], [9.183, 4.258, 15.147], [7.981, 5.776, 15.289], [9.164, 7.159, 16.112], [3.947, 9.751, 20.167], [1.074, 6.079, 13.046], [4.83, 1.115, 15.506], [2.142, 9.758, 18.286], [9.341, 0.377, 15.937], [7.806, 1.014, 12.869], [9.193, 7.184, 18.109]]}, "structure_after_r2SCAN": {"cell_angstrom": [10.5, 10.5, 29.0], "elements": "O O Si O O O O Si O O O Si O O O Si O Si Si O O O O O O O Si O Si Si O O O Si O O Si O Si O Si O O O O Si O O Si O Si O O O O Si O O Si O O Si Si O O Si Si O Si Si O O O Hf O Hf O Hf Hf Hf Hf Hf O O O O O Hf O O O O O O O Hf O Hf O Hf O Hf O O Hf O Hf O Hf O O O Hf O O O O Hf O O O O O Hf O Hf Hf O O O Hf O Hf O O O O Hf O Hf O O O O Ba O Sc O O O Sc O Sc O Sc O Ba Ba O Ba O O", "tags": "011101100111100111110100110110010101000001100110000011000111101100001101111222121222221211121211222122211122121111222122121211211211111122222121111111111111111111", "positions_angstrom": [[8.967, 6.445, 8.177], [8.318, 10.437, 10.456], [1.807, 2.28, 13.91], [4.922, 6.74, 9.769], [9.405, 0.626, 8.063], [8.436, 6.259, 12.266], [9.351, 4.868, 10.327], [9.169, 3.607, 6.308], [5.308, 5.463, 5.35], [5.625, 2.552, 13.252], [9.84, 9.924, 12.557], [7.384, 7.356, 11.775], [3.507, 7.813, 11.652], [7.286, 8.563, 7.941], [1.901, 3.538, 7.59], [0.63, 0.242, 11.956], [7.51, 8.83, 12.436], [2.063, 4.382, 8.96], [9.602, 10.355, 9.466], [2.8, 9.461, 9.666], [4.008, 9.13, 7.43], [3.685, 4.624, 9.001], [6.119, 5.39, 7.782], [0.86, 5.498, 8.851], [4.456, 10.366, 11.424], [0.741, 1.609, 12.777], [3.455, 10.267, 8.426], [7.659, 3.634, 11.888], [3.201, 9.361, 11.229], [6.698, 5.622, 6.23], [3.082, 10.198, 5.268], [0.346, 0.433, 10.348], [2.336, 0.606, 7.602], [8.294, 10.2, 12.065], [7.866, 4.524, 5.883], [1.051, 3.133, 15.082], [9.377, 0.523, 6.437], [7.292, 7.122, 5.875], [1.704, 3.716, 5.988], [3.676, 7.601, 5.135], [1.979, 0.696, 6.007], [1.892, 9.721, 12.107], [5.902, 6.797, 12.171], [3.804, 6.419, 7.314], [4.608, 0.813, 8.948], [3.106, 3.682, 11.546], [6.316, 1.717, 10.796], [8.884, 2.026, 5.984], [8.414, 7.812, 8.852], [9.402, 3.874, 7.894], [4.685, 5.792, 8.506], [0.396, 0.261, 5.859], [1.846, 3.865, 10.49], [2.509, 3.54, 13.032], [2.661, 4.949, 5.425], [9.754, 5.168, 8.798], [0.123, 4.007, 5.626], [9.984, 4.358, 12.948], [6.801, 2.306, 12.275], [3.844, 5.163, 11.635], [7.602, 7.493, 10.193], [7.172, 8.71, 6.307], [8.86, 4.696, 11.888], [3.816, 2.388, 10.943], [8.358, 9.813, 5.938], [4.127, 9.036, 5.814], [3.829, 6.07, 5.732], [2.122, 2.226, 5.431], [4.542, 6.588, 11.339], [4.835, 1.209, 10.533], [5.762, 9.239, 5.641], [9.718, 8.757, 9.114], [9.77, 4.694, 17.522], [7.943, 3.404, 17.724], [9.877, 2.156, 17.608], [4.464, 9.706, 21.76], [0.962, 5.825, 23.24], [2.711, 1.87, 22.863], [4.522, 8.767, 17.866], [7.959, 4.462, 21.77], [6.249, 6.138, 19.149], [2.712, 7.122, 22.868], [9.702, 5.872, 21.288], [7.964, 8.27, 23.294], [9.699, 0.622, 21.277], [0.961, 8.268, 23.29], [4.473, 2.009, 19.395], [0.961, 4.459, 21.765], [7.945, 9.99, 19.596], [4.432, 7.253, 19.3], [7.956, 2.005, 19.241], [6.214, 8.592, 21.479], [2.715, 7.487, 17.408], [2.71, 5.871, 21.284], [0.979, 7.248, 19.335], [0.963, 8.773, 17.956], [7.959, 3.017, 23.292], [7.961, 9.708, 21.76], [9.708, 3.346, 21.476], [9.677, 6.052, 19.129], [9.71, 8.592, 21.476], [0.96, 9.707, 21.761], [7.956, 0.575, 23.234], [0.922, 4.717, 19.638], [7.901, 8.76, 17.841], [0.96, 9.978, 19.634], [9.707, 1.871, 22.862], [6.21, 3.345, 21.478], [2.743, 0.881, 19.191], [6.213, 5.874, 21.286], [2.676, 2.318, 17.67], [2.445, 4.854, 17.561], [0.948, 3.363, 18.113], [6.109, 2.26, 17.506], [4.463, 0.572, 23.233], [2.713, 3.342, 21.473], [0.962, 3.015, 23.285], [9.705, 0.862, 19.223], [6.208, 0.622, 21.274], [4.462, 8.267, 23.29], [0.974, 1.997, 19.568], [2.712, 8.592, 21.476], [8.016, 4.722, 19.555], [6.213, 7.121, 22.873], [9.748, 10.002, 17.745], [4.47, 3.484, 17.874], [6.209, 1.868, 22.863], [6.216, 7.497, 17.544], [4.393, 4.742, 19.525], [0.953, 0.574, 23.233], [6.201, 0.902, 19.161], [8.267, 3.129, 15.753], [2.702, 6.155, 19.141], [7.979, 7.252, 19.327], [2.731, 1.106, 14.357], [6.21, 10.066, 17.63], [7.958, 5.825, 23.25], [9.71, 7.122, 22.872], [4.458, 3.014, 23.292], [4.462, 4.459, 21.767], [2.708, 0.62, 21.28], [0.675, 5.933, 15.099], [4.461, 5.824, 23.242], [3.223, 6.4, 14.455], [5.945, 6.026, 15.284], [6.279, 4.788, 17.632], [2.522, 4.816, 15.513], [4.24, 3.898, 15.872], [0.835, 8.804, 15.747], [4.414, 8.886, 15.796], [2.713, 8.063, 15.469], [8.275, 8.903, 15.822], [9.638, 4.471, 15.125], [8.459, 6.008, 15.031], [9.671, 7.476, 15.595], [4.486, 9.985, 19.596], [1.214, 6.27, 12.725], [5.069, 1.069, 15.276], [2.691, 9.994, 17.716], [9.659, 0.671, 15.454], [7.775, 1.029, 12.812], [9.723, 7.452, 17.569]]}, "run_times": ["melt and quench of 2 cells with the learned potential PET-MAD, 64 runs (162 atoms): 1,989 to 7,762 s each on 4 vCPUs (AMD EPYC, Intel Xeon).", "r²SCAN relaxation, 128 runs (162 atoms): 109 to 644 s each on 16 vCPUs (AMD EPYC, Intel Xeon).", "HSE06 single point, 4 runs (162 atoms): 524 to 730 s each on 16 vCPUs (AMD EPYC)."]}